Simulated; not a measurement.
{"material": "amorphous MgSiO₃ on GaAs", "family": "amorphous insulators on silicon, germanium and other cubic channels", "design": {"channel": "GaAs", "host": "Si", "guest": "Mg", "share": 0.5, "nitrogen": 0}, "what": "one cell of amorphous MgSiO₃", "formula": "Mg24O72Si24", "method": "Quenched from the melt with the learned potential PET-MAD, which also gave the vibrations, and relaxed with its cell in r²SCAN (our DFT code). The gap with vibrations is from one snapshot, so its difference from the gap at rest is noisy. A gap is at Γ. It passes over one filled level for every 20 anions, and up to as many empty ones that are spread over fewer than ten atoms. The optical permittivity is from r²SCAN in VASP.", "check_against_measurements": {"summary": "This method failed its check, against internal photoemission from one group on 12 channels and photoemission from seven groups on silicon. Between channels, a change in the insulator's conduction edge over the channel's valence edge was 0.68 eV off (root mean square), where 0.5 was allowed and predicting no change gives 0.70. A change of insulator was 0.69 eV off for electrons, against 0.64, and 0.87 for holes, against 0.92. Without silica, both were about twice as far off as predicting no change. Against internal photoemission, the conduction edges of insulators other than silica lay 0.5 eV too low on silicon, on average, and 0.5 eV too high on germanium. Barriers for holes were 0.7 eV too high on average, and Al₂O₃'s and HfO₂'s on silicon 0.9 to 2.3 eV too high. Nine of the alloy channels weren't compared, SiGe among them. The channel's gap, which the barrier for electrons subtracts, is unchecked, as are the density, the permittivity and the bonds.", "properties": {}}, "caveats": ["By our own rule, a cell is partly crystallised if its cations' strongest Bragg peak is over half a perfect crystal's. Glassy ones have 0.15 to 0.4 of it, and some lie between.", "The hybrid's gaps of these glasses can miss those of real films by about 2 eV either way. Silica's is 9.9 eV against a measured 8.9 (Afanas'ev and Stesmans, 2000)."], "quench_ps": 14.1, "partly_crystallised": false, "density_g_cm3": 2.587, "optical_permittivity_zz": 2.39, "gap_ev": {"r2scan": 4.572, "hse06": 5.672, "dielectric_dependent_pbe0": 8.116, "dielectric_dependent_pbe0_with_vibrations": 8.041}, "cations": {"Mg": {"anions_around": 4.667, "median_bond_angstrom": 2.024}, "Si": {"anions_around": 4.0, "median_bond_angstrom": 1.63}}, "largest_force_left_ev_angstrom": 0.07, "structure_from_learned_potential": {"lattice_angstrom": [[11.569, 0.0, 0.0], [0.0, 11.569, 0.0], [0.0, 0.0, 11.569]], "sites_fractional": [["O", 0.6384, 0.8983, 0.5899], ["O", 0.6516, 0.0039, 0.3934], ["O", 0.0589, 0.3245, 0.7805], ["O", 0.5036, 0.0811, 0.5634], ["O", 0.6663, 0.3683, 0.0543], ["Mg", 0.0955, 0.7043, 0.1802], ["Mg", 0.9303, 0.3971, 0.2389], ["O", 0.4927, 0.3198, 0.2133], ["O", 0.3249, 0.2224, 0.5745], ["Si", 0.787, 0.3234, 0.0036], ["O", 0.1125, 0.7796, 0.8165], ["O", 0.8954, 0.9755, 0.0353], ["Mg", 0.5093, 0.4747, 0.5371], ["O", 0.9841, 0.6823, 0.4386], ["Mg", 0.8787, 0.4496, 0.7417], ["O", 0.7579, 0.1889, 0.9569], ["Mg", 0.2591, 0.1714, 0.7204], ["O", 0.3155, 0.9109, 0.6558], ["O", 0.5873, 0.5117, 0.3903], ["Mg", 0.6922, 0.7411, 0.5123], ["Mg", 0.5141, 0.6709, 0.3007], ["Si", 0.3748, 0.9285, 0.7796], ["Mg", 0.0096, 0.3554, 0.9733], ["Si", 0.6281, 0.1429, 0.9234], ["Mg", 0.8279, 0.0113, 0.885], ["O", 0.4912, 0.2666, 0.4282], ["O", 0.9985, 0.8324, 0.1878], ["O", 0.1714, 0.3407, 0.1663], ["Mg", 0.4263, 0.6848, 0.8355], ["O", 0.8835, 0.2662, 0.6631], ["Si", 0.9902, 0.2049, 0.7329], ["O", 0.3345, 0.6794, 0.6901], ["O", 0.3127, 0.8475, 0.8831], ["Si", 0.1734, 0.4048, 0.8093], ["O", 0.7396, 0.3621, 0.4883], ["Mg", 0.0735, 0.6192, 0.8519], ["Si", 0.8322, 0.728, 0.7626], ["O", 0.0938, 0.1382, 0.6605], ["O", 0.0632, 0.5324, 0.2066], ["O", 0.5662, 0.1129, 0.0493], ["Mg", 0.0235, 0.0782, 0.9892], ["Mg", 0.0639, 0.025, 0.537], ["Si", 0.1729, 0.8431, 0.9261], ["Si", 0.1898, 0.47, 0.223], ["O", 0.4257, 0.4358, 0.9907], ["Si", 0.2659, 0.5764, 0.6235], ["O", 0.4056, 0.6619, 0.9947], ["O", 0.3356, 0.2138, 0.0412], ["O", 0.954, 0.5152, 0.6056], ["O", 0.179, 0.7607, 0.0376], ["Si", 0.9141, 0.937, 0.1696], ["O", 0.8538, 0.3865, 0.8962], ["Si", 0.7237, 0.4733, 0.4065], ["Mg", 0.6535, 0.8867, 0.762], ["Si", 0.5079, 0.0197, 0.1379], ["O", 0.3997, 0.9614, 0.074], ["O", 0.9512, 0.1194, 0.8358], ["O", 0.6413, 0.7776, 0.3542], ["O", 0.5477, 0.2446, 0.8754], ["O", 0.1509, 0.9775, 0.9493], ["Si", 0.4511, 0.2234, 0.2996], ["Mg", 0.1928, 0.8009, 0.668], ["O", 0.1121, 0.2184, 0.9939], ["Si", 0.4096, 0.5459, 0.0739], ["O", 0.5909, 0.9187, 0.1834], ["O", 0.6924, 0.6921, 0.7815], ["O", 0.5251, 0.3175, 0.6368], ["O", 0.2874, 0.3283, 0.7977], ["O", 0.3815, 0.7691, 0.2319], ["O", 0.7106, 0.472, 0.7005], ["Si", 0.4637, 0.2158, 0.5594], ["O", 0.0994, 0.861, 0.5357], ["O", 0.5124, 0.5658, 0.168], ["O", 0.7842, 0.5913, 0.4617], ["Si", 0.1065, 0.7433, 0.4608], ["Mg", 0.3525, 0.7977, 0.0719], ["O", 0.1756, 0.6583, 0.551], ["O", 0.9238, 0.0741, 0.4567], ["Mg", 0.4931, 0.2908, 0.0448], ["O", 0.5755, 0.6397, 0.5984], ["O", 0.2849, 0.541, 0.1464], ["O", 0.1244, 0.4727, 0.9225], ["O", 0.9499, 0.2632, 0.347], ["O", 0.1802, 0.519, 0.7221], ["Mg", 0.2786, 0.3431, 0.459], ["Mg", 0.6189, 0.4399, 0.1988], ["O", 0.9122, 0.6299, 0.8169], ["Si", 0.2352, 0.086, 0.3019], ["Mg", 0.4565, 0.381, 0.8264], ["Mg", 0.4489, 0.7934, 0.6014], ["Mg", 0.698, 0.3013, 0.6466], ["O", 0.289, 0.9608, 0.3315], ["O", 0.658, 0.0285, 0.8508], ["O", 0.7999, 0.9125, 0.2473], ["Si", 0.9831, 0.1284, 0.3422], ["Mg", 0.8443, 0.2236, 0.4943], ["O", 0.2244, 0.4519, 0.3538], ["O", 0.1221, 0.102, 0.3845], ["Si", 0.672, 0.902, 0.2974], ["O", 0.392, 0.7775, 0.4478], ["O", 0.5115, 0.542, 0.7885], ["O", 0.8956, 0.3206, 0.0947], ["O", 0.1963, 0.1063, 0.1692], ["O", 0.8244, 0.8615, 0.7982], ["Mg", 0.3041, 0.0587, 0.9776], ["Si", 0.6261, 0.5804, 0.7202], ["O", 0.8454, 0.7235, 0.6171], ["O", 0.4792, 0.0956, 0.2527], ["O", 0.7141, 0.135, 0.5745], ["Si", 0.6346, 0.0296, 0.5312], ["O", 0.9652, 0.0625, 0.2216], ["O", 0.3589, 0.0617, 0.8163], ["Si", 0.9026, 0.6172, 0.535], ["Si", 0.2088, 0.2302, 0.0931], ["Si", 0.3162, 0.8208, 0.3413], ["O", 0.1825, 0.7581, 0.3422], ["O", 0.3111, 0.2038, 0.332], ["O", 0.4909, 0.8462, 0.7721], ["O", 0.3409, 0.4812, 0.5583], ["O", 0.7736, 0.453, 0.2784]]}, "structure_after_r2scan": {"lattice_angstrom": [[11.806, -0.082, 0.1], [-0.082, 11.006, 0.113], [0.1, 0.113, 11.905]], "sites_fractional": [["O", 0.6362, 0.8878, 0.5808], ["O", 0.6603, 0.0081, 0.3875], ["O", 0.0533, 0.3222, 0.7816], ["O", 0.5018, 0.0713, 0.5452], ["O", 0.6709, 0.3723, 0.0575], ["Mg", 0.0993, 0.7149, 0.1821], ["Mg", 0.9309, 0.4077, 0.2379], ["O", 0.4934, 0.3246, 0.2121], ["O", 0.3191, 0.2116, 0.5683], ["Si", 0.7897, 0.3262, 0.0087], ["O", 0.1258, 0.776, 0.8195], ["O", 0.9063, 0.9742, 0.0398], ["Mg", 0.5086, 0.4653, 0.5266], ["O", 0.9879, 0.6782, 0.443], ["Mg", 0.8697, 0.4411, 0.7436], ["O", 0.7588, 0.1838, 0.9673], ["Mg", 0.2564, 0.1434, 0.711], ["O", 0.2887, 0.9527, 0.6775], ["O", 0.5901, 0.5153, 0.3853], ["Mg", 0.6948, 0.7352, 0.5074], ["Mg", 0.5204, 0.6661, 0.2947], ["Si", 0.378, 0.9393, 0.7775], ["Mg", 0.008, 0.3588, 0.9758], ["Si", 0.6301, 0.1426, 0.9311], ["Mg", 0.8254, 0.0076, 0.8972], ["O", 0.4785, 0.2743, 0.4249], ["O", 0.0074, 0.8467, 0.2032], ["O", 0.1731, 0.3401, 0.1696], ["Mg", 0.4197, 0.6881, 0.8368], ["O", 0.8794, 0.2595, 0.6684], ["Si", 0.9869, 0.1994, 0.7332], ["O", 0.3356, 0.6844, 0.6862], ["O", 0.3243, 0.8456, 0.8788], ["Si", 0.1719, 0.3952, 0.8087], ["O", 0.7298, 0.3584, 0.4886], ["Mg", 0.066, 0.6137, 0.8324], ["Si", 0.8268, 0.7291, 0.7534], ["O", 0.0864, 0.1344, 0.6585], ["O", 0.0704, 0.5383, 0.2064], ["O", 0.5634, 0.116, 0.0542], ["Mg", 0.0343, 0.0699, 0.9751], ["Mg", 0.0591, 0.0284, 0.5331], ["Si", 0.1884, 0.8419, 0.9233], ["Si", 0.1944, 0.4738, 0.223], ["O", 0.4262, 0.4361, 0.9898], ["Si", 0.2696, 0.575, 0.6224], ["O", 0.4136, 0.6711, 0.9968], ["O", 0.3338, 0.2163, 0.0466], ["O", 0.9476, 0.507, 0.6076], ["O", 0.1875, 0.7706, 0.0428], ["Si", 0.9168, 0.9451, 0.1743], ["O", 0.8566, 0.3879, 0.9007], ["Si", 0.7222, 0.4726, 0.4033], ["Mg", 0.6525, 0.8936, 0.7535], ["Si", 0.5062, 0.0185, 0.1447], ["O", 0.4004, 0.9596, 0.0827], ["O", 0.9512, 0.111, 0.8375], ["O", 0.6411, 0.7735, 0.3552], ["O", 0.5574, 0.251, 0.8803], ["O", 0.1693, 0.9854, 0.9352], ["Si", 0.4449, 0.2271, 0.2989], ["Mg", 0.1978, 0.8093, 0.665], ["O", 0.1113, 0.2216, 0.9984], ["Si", 0.4151, 0.5477, 0.0731], ["O", 0.5923, 0.9165, 0.1862], ["O", 0.6884, 0.6918, 0.7705], ["O", 0.5184, 0.3073, 0.6294], ["O", 0.2812, 0.3123, 0.7983], ["O", 0.3858, 0.7666, 0.2501], ["O", 0.7043, 0.4607, 0.7061], ["Si", 0.4545, 0.2088, 0.5512], ["O", 0.1031, 0.8619, 0.5354], ["O", 0.5175, 0.5678, 0.1617], ["O", 0.7878, 0.5902, 0.4602], ["Si", 0.1097, 0.7389, 0.4642], ["Mg", 0.3506, 0.7914, 0.0918], ["O", 0.1757, 0.6531, 0.5541], ["O", 0.9211, 0.0747, 0.4576], ["Mg", 0.4982, 0.2934, 0.0487], ["O", 0.5763, 0.628, 0.5949], ["O", 0.2925, 0.5452, 0.146], ["O", 0.1265, 0.473, 0.9156], ["O", 0.9477, 0.2788, 0.3553], ["O", 0.1844, 0.5114, 0.7181], ["Mg", 0.2746, 0.344, 0.4572], ["Mg", 0.6254, 0.4417, 0.1979], ["O", 0.907, 0.6293, 0.8068], ["Si", 0.2262, 0.0891, 0.3001], ["Mg", 0.4457, 0.3721, 0.8316], ["Mg", 0.4671, 0.7804, 0.5968], ["Mg", 0.6855, 0.2918, 0.6461], ["O", 0.284, 0.9642, 0.3353], ["O", 0.6571, 0.0217, 0.8632], ["O", 0.7987, 0.9065, 0.2389], ["Si", 0.9778, 0.1378, 0.3457], ["Mg", 0.8438, 0.2261, 0.5026], ["O", 0.2276, 0.4584, 0.3507], ["O", 0.1148, 0.1098, 0.3804], ["Si", 0.6749, 0.9017, 0.294], ["O", 0.3787, 0.7909, 0.4663], ["O", 0.5052, 0.5411, 0.7881], ["O", 0.8945, 0.3301, 0.0974], ["O", 0.19, 0.1005, 0.1707], ["O", 0.8207, 0.8674, 0.7909], ["Mg", 0.3221, 0.0615, 0.9742], ["Si", 0.62, 0.5727, 0.7188], ["O", 0.8429, 0.725, 0.6122], ["O", 0.478, 0.0934, 0.2579], ["O", 0.7105, 0.1268, 0.5768], ["Si", 0.6332, 0.0246, 0.5214], ["O", 0.952, 0.0785, 0.2273], ["O", 0.386, 0.0744, 0.8231], ["Si", 0.9013, 0.614, 0.5356], ["Si", 0.2066, 0.2285, 0.0932], ["Si", 0.3155, 0.8206, 0.3531], ["O", 0.1852, 0.7531, 0.3482], ["O", 0.307, 0.2087, 0.3261], ["O", 0.4875, 0.8545, 0.7504], ["O", 0.3436, 0.4811, 0.5535], ["O", 0.7732, 0.4547, 0.2791]]}, "run_times": ["r²SCAN and HSE06 on the channel's crystal in our DFT code (8 atoms): 46 s on 16 vCPUs (Intel Xeon).", "melt, quench and vibrations of the glass with PET-MAD, 6 runs (120 atoms): 3,242 to 4,259 s each on 4 vCPUs (AMD EPYC).", "r²SCAN relaxation of the glass in our DFT code, 6 runs (120 atoms): 161 to 710 s each on 16 vCPUs (Intel Xeon).", "levels of the glass in our DFT code, once with HSE06 and twice with dielectric-dependent PBE0, 6 runs (120 atoms): 285 to 844 s each on 16 vCPUs (AMD EPYC, Intel Xeon).", "melt and quench of the insulator on the channel with PET-MAD, 10 runs (255 atoms): 648 to 1,406 s each on 16 vCPUs (AMD EPYC, Intel Xeon).", "r²SCAN relaxation of the stack in our DFT code, 10 runs (255 atoms): 219 to 550 s each on 16 vCPUs (AMD EPYC, Intel Xeon)."]}